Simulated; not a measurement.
{"material": "amorphous SiO₂/largely crystalline HfO₂ with an oxide layer of 75% Te and 25% La", "family": "dipole layers between amorphous silica and largely crystalline hafnia", "design": {"dopant": "Te", "codopant": "La", "share": 25}, "added_cations_1e14_per_cm2": {"La": 1.81, "Te": 5.44}, "method": "Learned potentials made this structure. NEP89 quenched the two films, and PET-MAD relaxed them, and then, with every mass set to 25 u, melted the middle of the stack at 5000 K, held it at 3200 K for 4.5 ps, cooled it to 1400 K in 9 ps and then to 100 K, and relaxed it. r²SCAN at 500 eV (PAW, Γ point, dipole correction) then relaxed it for up to 12 steps, towards 0.12 eV/Å. Atoms tagged 0 stayed where the potentials put them, and those tagged 2 moved as one body. The undoped stacks' and crystalline oxides' values were calculated beforehand in the DFT code, with the same PAW files. A threshold shift is the vacuum step of a blank, which is the same stack with a layer of HfO₂, less this stack's.", "check_against_measurements": "This method missed its check: for six elements, differences between mean shifts were 0.32 V off, where 0.25 was allowed and predicting no change gives 0.44. That supports a large change's direction, and not its size. The other quantities are unchecked. No measured shift was compared for Te.", "limits": "There is no silicon channel, gate metal or fixed charge, and the layer was put at the interface by hand. The potentials have no explicit long-range electrostatics. PET-MAD's energies favour large dipoles more than r²SCAN's do, so it probably exaggerates differences between layers. The slab's free faces can set its gap. The melt's height is fixed by an assumed volume for each oxide, which the added thickness mostly repeats.", "note": "This is one small glass. Its step scatters from glass to glass by 0.6 to 1.2 V, depending on the layer, so only the mean of many is a prediction. A state's shares are as the DFT code divides it among the atoms, and another division would give other shares.", "zero_of_the_shifts": "The blank only adds HfO₂ to HfO₂, which should shift nothing, yet its vacuum step lies 0.26 ± 0.05 V from that of the stack with no layer, for an unknown cause. So the zero of these shifts is unsure by about that much, and those from the blank were mostly more negative than the measured ones.", "threshold_shift_of_all_cells_V": {"mean": -0.716, "standard_error": 0.081, "cells": 128, "mean_from_the_stack_with_no_layer": -0.451}, "r2SCAN": {"vacuum_step_hafnia_less_silica_eV": -1.743, "slab_gap_eV": 3.029, "highest_filled_state_shares": {"Si": 0.0, "O": 0.73, "Hf": 0.01, "Te": 0.25, "La": 0.01}, "lowest_empty_state_shares": {"Si": 0.0, "O": 0.43, "Hf": 0.17, "Te": 0.36, "La": 0.03}, "threshold_shift_V": -0.089, "largest_force_left_eV_per_angstrom": 0.048, "dopants": {"La": {"effective_coordination_number": 5.33, "oxygen_bond_angstrom": 2.421, "share_of_its_oxygens_on_Si": 0.31, "share_of_its_oxygens_on_Hf": 0.46}, "Te": {"effective_coordination_number": 3.19, "oxygen_bond_angstrom": 1.908, "share_of_its_oxygens_on_Si": 0.32, "share_of_its_oxygens_on_Hf": 0.42}}, "Si_O_Si_bridges": 42, "oxygens_on_one_Si": 12, "O_O_bonds": 0}, "structure_from_the_learned_potentials": {"cell_angstrom": [10.5, 10.5, 30.0], "elements": "Si O O O O Si O Si O O O O O O O O Si O O O O Si Si O Si Si Si Si O O O O O O O O O Si O O O Si Si O O O Si O Si Si Si Si O O Si O O O O O O O Si Si O O Si Si O Si O O Hf O O O Hf O O Hf O Hf Hf Hf O O O Hf Hf Hf O O O O O O O O O O O Hf O Hf Hf O O O Hf Hf O Hf O Hf O O O O O Hf Hf O O O O O Hf O O O O Hf Hf O Hf O O O O O O O Hf Hf Te O O O O O O O O Te Te O O La La O O Te Te O O O Te", "tags": "11111001100110100000000001110111011111111100100110011011011010110000000121211111112121121212121212212222112111111121222221222111221221112222122211111111111111111111111", "positions_angstrom": [[1.123, 9.476, 11.433], [8.574, 4.437, 19.23], [6.648, 0.778, 15.058], [2.309, 10.095, 12.42], [3.992, 0.078, 10.288], [8.188, 0.898, 6.788], [1.486, 5.811, 5.139], [3.743, 5.573, 12.553], [10.272, 5.893, 11.325], [5.612, 6.841, 7.135], [10.018, 4.666, 8.398], [6.146, 3.5, 11.029], [9.011, 1.516, 15.991], [2.063, 1.444, 7.759], [8.879, 9.786, 10.166], [3.98, 1.221, 5.81], [5.26, 0.381, 6.381], [0.76, 6.857, 7.454], [5.217, 0.581, 7.981], [10.128, 4.132, 5.892], [8.543, 2.496, 7.114], [6.962, 6.324, 7.934], [1.515, 7.2, 6.048], [6.756, 0.891, 5.976], [4.861, 9.972, 9.09], [1.288, 6.36, 11.067], [8.727, 0.703, 9.419], [6.252, 10.201, 13.89], [9.312, 0.175, 5.814], [3.958, 4.132, 13.323], [6.922, 5.754, 12.105], [1.438, 7.962, 11.015], [3.102, 7.544, 6.262], [10.186, 9.405, 12.296], [4.544, 5.522, 11.146], [4.171, 6.853, 13.408], [6.227, 9.363, 9.753], [7.508, 1.028, 16.442], [1.272, 10.436, 10.115], [10.115, 1.491, 9.099], [6.499, 5.63, 9.359], [7.595, 2.759, 11.199], [1.259, 4.335, 5.852], [4.125, 8.691, 8.397], [1.715, 5.745, 9.643], [7.865, 5.227, 7.068], [2.407, 1.551, 6.129], [7.958, 7.916, 11.121], [7.951, 5.936, 13.326], [0.943, 5.465, 8.275], [9.067, 4.085, 7.147], [7.686, 8.681, 9.705], [5.341, 0.29, 12.632], [0.387, 9.993, 7.678], [8.658, 8.669, 12.401], [3.423, 1.493, 14.032], [1.448, 0.438, 5.433], [7.614, 1.672, 9.993], [6.095, 4.512, 19.07], [7.754, 7.709, 8.367], [8.633, 3.957, 10.781], [8.077, 10.421, 8.133], [6.088, 5.123, 10.854], [9.8, 4.411, 11.813], [0.643, 8.482, 5.495], [5.111, 9.277, 6.056], [0.287, 9.986, 6.055], [4.492, 8.036, 6.94], [2.027, 2.975, 5.395], [0.948, 0.635, 8.679], [1.867, 4.512, 7.355], [2.177, 5.716, 12.228], [8.473, 9.728, 23.323], [1.481, 3.421, 14.776], [4.592, 9.722, 24.809], [5.939, 2.821, 20.877], [10.098, 1.158, 20.778], [0.338, 9.756, 17.488], [7.637, 6.246, 17.402], [2.206, 6.353, 19.407], [5.96, 6.184, 20.91], [4.743, 7.848, 20.692], [0.638, 0.967, 24.42], [3.893, 7.694, 15.142], [7.358, 0.98, 23.039], [8.688, 6.173, 21.177], [3.69, 7.672, 19.013], [5.889, 0.974, 24.433], [7.411, 6.161, 19.446], [3.23, 6.213, 23.329], [3.971, 9.722, 21.077], [1.783, 9.715, 24.847], [6.686, 0.634, 19.872], [4.592, 6.216, 24.81], [0.685, 5.994, 20.714], [1.784, 6.212, 24.847], [5.276, 7.112, 16.451], [7.037, 6.228, 24.861], [1.787, 2.713, 24.846], [1.465, 1.912, 17.589], [4.642, 4.472, 22.845], [0.64, 7.965, 24.424], [4.638, 0.97, 22.848], [0.639, 4.465, 24.423], [2.186, 2.607, 19.578], [3.442, 6.259, 21.208], [4.595, 2.724, 24.802], [6.917, 2.149, 17.455], [7.272, 2.814, 19.331], [10.104, 7.799, 20.724], [0.759, 2.839, 21.11], [4.844, 1.076, 20.707], [1.281, 6.664, 17.664], [9.981, 4.382, 20.694], [9.885, 0.979, 22.836], [1.302, 0.68, 19.995], [9.889, 7.973, 22.84], [4.642, 7.964, 22.851], [9.842, 9.728, 24.794], [5.889, 4.475, 24.435], [8.475, 6.228, 23.328], [1.313, 8.286, 19.956], [7.36, 7.976, 23.043], [7.038, 2.726, 24.855], [7.035, 9.726, 24.852], [9.075, 9.782, 20.928], [4.763, 4.5, 20.653], [7.608, 10.086, 17.244], [2.111, 0.965, 23.032], [9.843, 6.223, 24.802], [8.646, 2.688, 21.167], [8.473, 2.729, 23.324], [3.228, 9.716, 23.33], [3.476, 2.692, 21.224], [7.773, 9.584, 19.146], [6.372, 8.266, 19.504], [9.887, 4.476, 22.839], [2.116, 7.963, 23.038], [7.36, 4.482, 23.044], [2.112, 4.464, 23.033], [3.176, 4.48, 19.308], [9.846, 2.724, 24.796], [5.891, 7.972, 24.437], [3.228, 2.716, 23.325], [3.663, 0.965, 12.037], [8.015, 2.083, 12.57], [8.877, 7.812, 19.169], [2.439, 8.885, 15.929], [7.669, 9.723, 13.177], [5.399, 9.013, 14.574], [9.308, 1.696, 18.865], [0.827, 0.351, 14.789], [8.706, 7.382, 13.408], [1.122, 5.656, 16.036], [3.321, 3.18, 14.882], [9.056, 4.742, 13.284], [3.757, 1.304, 19.065], [10.006, 1.904, 13.735], [2.424, 9.772, 18.488], [2.983, 5.806, 15.666], [0.598, 6.977, 14.878], [0.48, 9.258, 15.683], [7.091, 7.302, 15.996], [0.597, 3.92, 18.887], [7.098, 5.848, 14.727], [0.335, 3.24, 12.072], [10.27, 2.72, 17.477]]}, "structure_after_r2SCAN": {"cell_angstrom": [10.5, 10.5, 30.0], "elements": "Si O O O O Si O Si O O O O O O O O Si O O O O Si Si O Si Si Si Si O O O O O O O O O Si O O O Si Si O O O Si O Si Si Si Si O O Si O O O O O O O Si Si O O Si Si O Si O O Hf O O O Hf O O Hf O Hf Hf Hf O O O Hf Hf Hf O O O O O O O O O O O Hf O Hf Hf O O O Hf Hf O Hf O Hf O O O O O Hf Hf O O O O O Hf O O O O Hf Hf O Hf O O O O O O O Hf Hf Te O O O O O O O O Te Te O O La La O O Te Te O O O Te", "tags": "11111001100110100000000001110111011111111100100110011011011010110000000121211111112121121212121212212222112111111121222221222111221221112222122211111111111111111111111", "positions_angstrom": [[1.152, 9.46, 11.406], [8.677, 4.254, 19.368], [6.723, 0.662, 15.148], [2.351, 10.029, 12.412], [4.015, 0.064, 10.308], [8.188, 0.898, 6.788], [1.486, 5.811, 5.139], [3.784, 5.527, 12.517], [10.321, 5.851, 11.286], [5.612, 6.841, 7.135], [10.018, 4.666, 8.398], [6.186, 3.471, 11.015], [9.075, 1.332, 16.134], [2.063, 1.444, 7.759], [8.923, 9.732, 10.13], [3.98, 1.221, 5.81], [5.26, 0.381, 6.381], [0.76, 6.857, 7.454], [5.217, 0.581, 7.981], [10.128, 4.132, 5.892], [8.543, 2.496, 7.114], [6.962, 6.324, 7.934], [1.515, 7.2, 6.048], [6.756, 0.891, 5.976], [4.861, 9.972, 9.09], [1.325, 6.362, 11.033], [8.743, 0.666, 9.425], [6.327, 10.132, 13.928], [9.312, 0.175, 5.814], [3.894, 4.053, 13.239], [6.968, 5.693, 12.13], [1.449, 7.961, 10.924], [3.102, 7.544, 6.262], [10.223, 9.341, 12.27], [4.58, 5.48, 11.112], [4.353, 6.728, 13.402], [6.236, 9.362, 9.744], [7.565, 0.855, 16.555], [1.298, 10.451, 10.115], [10.114, 1.482, 9.103], [6.54, 5.621, 9.366], [7.625, 2.729, 11.227], [1.259, 4.335, 5.852], [4.125, 8.691, 8.397], [1.754, 5.715, 9.625], [7.865, 5.227, 7.068], [2.407, 1.551, 6.129], [7.943, 7.9, 11.127], [8.026, 5.873, 13.333], [0.943, 5.465, 8.275], [9.067, 4.085, 7.147], [7.686, 8.663, 9.71], [5.356, 0.208, 12.705], [0.387, 9.993, 7.678], [8.689, 8.626, 12.395], [3.491, 1.459, 14.077], [1.448, 0.438, 5.433], [7.639, 1.595, 10.067], [6.192, 4.32, 19.21], [7.754, 7.709, 8.367], [8.674, 3.9, 10.766], [8.077, 10.421, 8.133], [6.133, 5.094, 10.854], [9.862, 4.362, 11.768], [0.643, 8.482, 5.495], [5.111, 9.277, 6.056], [0.287, 9.986, 6.055], [4.492, 8.036, 6.94], [2.027, 2.975, 5.395], [0.948, 0.635, 8.679], [1.867, 4.512, 7.355], [2.228, 5.812, 12.228], [8.631, 9.548, 23.474], [1.466, 3.358, 14.75], [4.75, 9.541, 24.961], [6.049, 2.628, 21.009], [10.198, 0.97, 20.927], [0.425, 9.531, 17.279], [7.642, 6.066, 17.524], [2.368, 6.209, 19.612], [6.084, 6.002, 21.033], [4.892, 7.704, 20.844], [0.796, 0.786, 24.572], [4.039, 7.586, 15.111], [7.516, 0.799, 23.191], [8.811, 5.992, 21.318], [3.815, 7.57, 19.196], [6.047, 0.794, 24.585], [7.519, 5.976, 19.568], [3.388, 6.032, 23.48], [4.093, 9.547, 21.285], [1.941, 9.534, 24.999], [6.786, 0.444, 20.007], [4.75, 6.035, 24.962], [0.792, 5.814, 20.828], [1.942, 6.031, 24.999], [5.375, 6.931, 16.433], [7.195, 6.047, 25.013], [1.945, 2.532, 24.998], [1.555, 1.663, 17.721], [4.8, 4.291, 22.997], [0.798, 7.784, 24.576], [4.796, 0.789, 23.0], [0.797, 4.284, 24.575], [2.291, 2.407, 19.72], [3.589, 6.1, 21.366], [4.753, 2.543, 24.954], [6.986, 1.969, 17.59], [7.371, 2.62, 19.459], [10.195, 7.617, 20.858], [0.88, 2.639, 21.261], [4.943, 0.877, 20.838], [1.588, 6.556, 17.83], [10.102, 4.193, 20.825], [10.043, 0.798, 22.988], [1.371, 0.485, 20.094], [10.047, 7.793, 22.992], [4.8, 7.784, 23.002], [10.0, 9.548, 24.946], [6.047, 4.294, 24.587], [8.633, 6.047, 23.48], [1.397, 8.128, 20.093], [7.518, 7.796, 23.195], [7.196, 2.545, 25.007], [7.193, 9.545, 25.004], [9.177, 9.598, 21.078], [4.888, 4.311, 20.792], [7.632, 9.913, 17.36], [2.269, 0.784, 23.184], [10.002, 6.042, 24.953], [8.776, 2.511, 21.309], [8.631, 2.548, 23.476], [3.386, 9.535, 23.482], [3.592, 2.493, 21.362], [7.889, 9.421, 19.253], [6.51, 8.107, 19.671], [10.045, 4.296, 22.991], [2.274, 7.782, 23.19], [7.518, 4.301, 23.196], [2.27, 4.283, 23.185], [3.271, 4.302, 19.485], [10.004, 2.544, 24.948], [6.049, 7.791, 24.589], [3.386, 2.536, 23.477], [3.708, 0.91, 12.07], [8.014, 2.107, 12.632], [8.996, 7.64, 19.284], [2.577, 8.832, 15.761], [7.737, 9.7, 13.184], [5.532, 8.903, 14.599], [9.384, 1.456, 18.998], [0.896, 0.482, 14.851], [8.75, 7.332, 13.387], [1.12, 5.559, 16.292], [3.298, 3.161, 14.833], [9.147, 4.696, 13.251], [3.836, 1.076, 19.206], [10.001, 2.027, 13.838], [2.4, 9.575, 18.512], [2.796, 5.903, 15.467], [0.028, 6.779, 15.514], [0.67, 9.247, 15.455], [7.215, 7.117, 16.085], [0.671, 3.662, 19.022], [7.256, 5.716, 14.78], [0.386, 3.186, 12.039], [10.365, 2.454, 17.592]]}, "run_times": ["melt and quench of 2 cells with the learned potential PET-MAD, 64 runs (167 atoms): 2,096 to 5,328 s each on 4 vCPUs (AMD EPYC, Intel Xeon).", "r²SCAN relaxation, 128 runs (167 atoms): 142 to 1,165 s each on 16 vCPUs (AMD EPYC, Intel Xeon).", "HSE06 single point, 4 runs (167 atoms): 651 to 1,505 s each on 16 vCPUs (AMD EPYC, Intel Xeon)."]}